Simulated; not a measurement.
{"formula": "LaI2F", "space_group": "R3m", "property": "relaxed structure and formation energy", "method": {"name": "r²SCAN+rVV10", "program": "our DFT code", "known_error": "On layered crystals in our tests, it missed measured formation enthalpies by 0.08 eV per atom and volumes by 1.9% on average. Its competing phases and elements may have used any of our builds. Put on one zero, their energies agreed within 0.13 meV per atom in nine of ten, but about one magnetic run in fifty ended in another state."}, "notes": ["A learned potential took the relaxation's first steps, and DFT finished it. No distortion of lower symmetry was looked for, except any that an order of spins or orbitals brings, so the crystal may be unstable against one.", "The values with spin–orbit coupling rest on a further run, with no atom moved. All the others leave it out. In our tests on six compounds, our DFT code and VASP differed by 0.01 eV per atom on average in the coupling's effect on the formation energy.", "The hull is built from a list of measured and predicted phases of these elements, in the same method. Most of those were relaxed by a learned potential and then loosely by DFT, which in a few left the potential's cell as it was.", "A label such as I1 counts that element's sites, in the structure's order.", "The formation energy is relative to double hcp La, solid I₂ and F₂ molecules.", "Our list of phases has no other structure of this formula, so none was compared.", "The gap of a halide in r²SCAN+rVV10 is typically 25 to 35% too narrow, by our tests.", "With spin–orbit coupling a gap in r²SCAN+rVV10 is usually too narrow, so it needn't be nearer the real one than the gap without."], "values": {"formation_energy_eV_per_atom": -2.728, "energy_above_hull_meV_per_atom": 0, "cohesive_energy_eV_per_atom": 4.73, "band_gap_eV": 3.0, "gap_is_direct": true, "least_direct_gap_eV": 3.0, "density_g_per_cm3": 5.47, "volume_Å3_per_atom": 31.22, "magnetic_order": "none", "formation_energy_with_spin_orbit_eV_per_atom": -2.716, "band_gap_with_spin_orbit_eV": 2.67, "least_direct_gap_with_spin_orbit_eV": 2.67, "dimensions_of_bonding": 2, "is_polar": true, "nearest_neighbours_Å": {"La–F": 2.47, "La–I": 3.33}, "neighbours": {"La": "3 F at 2.47 Å and 6 I at 3.33 Å [LaF₃I₆ tricapped trigonal prism]", "I1": "3 La at 3.33 Å", "I2": "3 La at 3.33 Å", "F": "3 La at 2.47 Å"}, "lowest_mixture_of_other_formulas": [{"formula": "LaI3", "space_group": "Cmcm", "share_of_atoms": 0.5, "formation_energy_eV_per_atom": -1.773, "structure_is_from": "the Materials Project"}, {"formula": "LaIF2", "space_group": "R-3m", "share_of_atoms": 0.5, "formation_energy_eV_per_atom": -3.66, "structure_is_from": "our own calculations"}], "energy_above_that_mixture_meV_per_atom": -12}, "structure": {"cell": {"a": 4.279, "c": 23.621}, "sites": [["La", "3a", 0, 0, 0], ["I", "3a", 0, 0, 0.2391], ["I", "3a", 0, 0, 0.4276], ["F", "3a", 0, 0, 0.6667]], "relaxed_in": "r²SCAN+rVV10", "before_relaxation": {"source": "a calculated one from the Alexandria database", "space_group": "R3m", "cell": {"a": 4.319, "c": 25.589}, "sites": [["La", "3a", 0, 0, 0], ["I", "3a", 0, 0, 0.2461], ["I", "3a", 0, 0, 0.4206], ["F", "3a", 0, 0, 0.6666]]}}, "notes_on_the_results": {"notes": ["Through its 6 I and 3 F, La shares faces with 6 La.", "The strongest bonds, judged by their lengths, form layers, and the shortest contact between those is I–I at 4.22 Å.", "No moments survive from a start with parallel spins.", "The band gap is direct, at Γ."]}, "run_times": {"relaxation_and_ground_state": ["The learned potential PET-MAD, first guess at the structure, which DFT may not use (4 atoms): 12 s on 4 vCPUs (AMD EPYC).", "Our DFT code, r²SCAN+rVV10 single point, 2 runs (4 atoms): 4 s (49 k-points) and 12 s (81 k-points, spin-polarised) on 4 vCPUs (Intel Xeon).", "Our DFT code, r²SCAN+rVV10 relaxation, 2 runs (4 atoms): 13 s (81 k-points, 6 steps) and 16 s (392 k-points, 2 steps) on 4 vCPUs (Intel Xeon).", "Our DFT code, r²SCAN+rVV10 single point with band energies, 2 runs (4 atoms, 81 k-points): 7 s (bands at 3 k-points) and 17 s (bands at 50 k-points) on 4 vCPUs (Intel Xeon).", "Our DFT code, r²SCAN+rVV10+SOC single point with band energies (4 atoms, 49 k-points, bands at 7 k-points): 8 s on 4 vCPUs (Intel Xeon).", "Our DFT code, r²SCAN+rVV10+SOC single point with band energies (4 atoms, 49 k-points, with a search for the band edges over many further k-points): 7 s on 16 vCPUs (Intel Xeon).", "Together these used 7.8 vCPU-minutes."]}}